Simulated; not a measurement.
{"formula": "MoCr2Ge", "space_group": "Ama2", "property": "magnetic ground state among collinear orders", "method": {"name": "r²SCAN", "program": "dft", "known_error": "On metals of V to Ni other than oxides and halides in our tests, it told rightly whether a magnet has a net moment or is an antiferromagnet in 82 of 96, made strong magnets' net moments 14% too large on average, and gave moments to 13 of 22 that have no magnetic order. Its competing phases and elements may have used any of our builds. Put on one zero, their energies agreed within 0.13 meV per atom in nine of ten, but about one magnetic run in fifty ended in another state."}, "notes": ["The moments are spins alone, and a site's is that within a sphere whose radius is about 0.4 of its atom's shortest bond.", "A label such as Cr1 counts that element's sites, in the structure's order.", "r²SCAN puts the magnetic metals Cr, Fe and Co too low in energy beside many of their compounds, so one that has been made can seem unstable, most of all where that element is among its competing phases.", "Plain r²SCAN's moments in the antiferromagnetic metals that we tested were about right where the measured ones are large, but 1 to 2 μB too high where those are about 2 μB or less. Plain r²SCAN also gives moments, small or large, to many metals that have no magnetic order."], "caution": "Some of these results are doubtful; see the notes after them.", "values": {"magnetic_order": "antiferromagnetic", "kind_of_order_is_decided_in_this_method": true, "net_moment_μB_per_formula_unit": 0.0, "site_moments_μB": {"Mo": [0.19, -0.19], "Cr1": [2.25, -2.25], "Cr2": [1.63, -1.63]}, "list_of_orders": [{"order": "the ground state's order (spins opposed in all of the Cr1–Cr1 pairs at 2.37 Å, half of the Cr1–Cr2 pairs at 2.90 Å and all of the Cr2–Cr2 pairs at 4.45 Å)", "energy_meV_per_magnetic_atom": -111}, {"order": "spins opposed in half of the Cr1–Cr1 pairs at 2.37 Å, 3/4 of the Cr1–Cr2 pairs at 2.90 Å and half of the Cr2–Cr2 pairs at 4.45 Å (1.1 to 1.7 μB on Cr)", "energy_meV_per_magnetic_atom": -16.6}, {"order": "spins opposed in none of the Cr1–Cr1 pairs at 2.37 Å, all of the Cr1–Cr2 pairs at 2.90 Å and none of the Cr2–Cr2 pairs at 4.45 Å (0.9 to 1.6 μB on Cr)", "energy_meV_per_magnetic_atom": 0}]}, "structure": {"cell": {"a": 4.734, "b": 6.745, "c": 6.791}, "sites": [["Mo", "4b", 0.25, 0.1235, 0], ["Cr", "4a", 0, 0, 0.3722], ["Cr", "4b", 0.25, 0.372, 0.2491], ["Ge", "4b", 0.25, 0.2425, 0.625]], "relaxed_in": "r²SCAN", "starting_structure": "a calculated one from the Open Quantum Materials Database"}, "ground_state": {"method": "r²SCAN", "program": "dft", "energy_above_hull_meV_per_atom": 78}, "notes_on_the_results": {"notes": ["By their coarse meshes of k-points, the list's energies can be several meV off.", "Spins are opposed in all of the Cr1–Cr1 pairs at 2.37 Å and in half of the Cr1–Cr2 pairs at 2.90 Å. The spins form alternating (102) layers, 1.4 Å apart.", "This is the lowest state found from 22 collinear starts. The list's distances and energies, per Cr, are from rougher runs with fewer k-points, on one structure close to the final one. With the two compared states relaxed and with the full k-points, this state lies 94 meV per Cr below the state that parallel spins led to. Some spins of a parallel start turned over by themselves, so there is no relaxed parallel state to compare with. The list leaves out further states, from +30 up.", "By our own fit to the orders' energies, the couplings compete. So a non-collinear order, which this search leaves out, may be lower.", "In its magnetic order, a distortion strains the crystal by up to 0.3% and shifts atoms by up to 0.04 Å, which is averaged out in the structure that is given."]}}